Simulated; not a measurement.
{"formula": "Mg2NiNb2O8", "space_group": "C2/c", "property": "refractive index and optical absorption", "method": {"name": "r²SCAN+U by independent particles, moved to HSE06's gap, without excitons, local fields, phonons or spin–orbit coupling", "program": "dft", "known_error": "We have no test on magnets, and in our tests on 54 other crystals with direct gaps over 1.2 eV, it missed the refractive index measured below the gap by 3% on average."}, "notes": ["In a magnet one shift for all transitions is crude, and those within an ion's own shell, which colour many such crystals, are missing.", "The onsets share the error of HSE06's gap. In our tests on 44 magnetic insulators of 3d metals, HSE06 missed the measured gap, mostly an edge of absorption, by 0.7 eV on average, and was usually too wide.", "Coordinates of k are in the reciprocal axes of the conventional cell.", "The remaining notes are on the crystal's structure and ground state.", "In our tests on oxides of divalent Mn or Ni, the gap in r²SCAN with a U was mostly too narrow, by up to 1.8 eV.", "r²SCAN+U can choose the wrong magnetic order, or give one to a crystal that really has none."], "caution": "The crystal's structure or ground state is in some doubt; see the notes after the results.", "structure": {"cell": {"a": 18.766, "b": 5.921, "c": 5.117, "beta": 90.69}, "sites": [["Mg", "8f", 0.2292, 0.1409, 0.253], ["Ni", "4e", 0, 0.1454, 0.25], ["Nb", "8f", 0.1141, 0.3297, 0.7551], ["O", "8f", 0.0581, 0.121, 0.9155], ["O", "8f", 0.0692, 0.3878, 0.4162], ["O", "8f", 0.1868, 0.3964, 0.0415], ["O", "8f", 0.19, 0.145, 0.6142]], "relaxed_in": "r²SCAN+U (U = 2.4 eV on Ni)", "starting_structure": "a calculated one from the Materials Project"}, "values": {"refractive_index_at_long_wavelengths": 2.08, "electronic_permittivity": 4.31, "refractive_index_at_589_nm": 2.13, "refractive_index_at_589_nm_by_polarisation": {"along b": 2.1, "at 32° from a": 2.12, "at 31° from c": 2.16}, "birefringence_at_long_wavelengths": 0.059, "birefringence_at_589_nm": 0.063, "abbe_number": 29, "onset_of_direct_absorption_at_1_per_μm_eV": 4.89, "onset_above_band_gap_eV": 0.37, "onset_of_direct_absorption_at_10_per_μm_eV": 5.03, "direct_absorption_at_589_nm_per_μm": 0, "efficiency_of_an_ideal_solar_cell_0.5_μm_thick_by_direct_absorption_percent": 0.0}, "ground_state": {"method": "r²SCAN+U", "program": "dft", "energy_above_hull_meV_per_atom": 26, "magnetic_order": "ferromagnetic", "kind_of_order_is_decided_in_this_method": false}, "notes_on_the_results": {"notes": ["Every transition is moved up by 1.01 eV, which makes the least direct gap 4.83 eV, as in HSE06. The band gap in HSE06 is 4.52 eV, and without a phonon or the flip of a spin nothing is absorbed between the two.", "The transition across r²SCAN+U's least direct gap, at a point near k = (0.1, 0, 0.31), is weak: its Kane energy 2|p|²/m is 0.28 eV, as a mean over polarisations. The first transition at that point whose mean Kane energy is 1 eV or more lies 0.82 eV higher.", "Some polarisation reaches 1 per μm at 4.84 eV, and at 4.93 eV all of them do, a spread of 0.09 eV. The first polarisation lies along b and the last at 13° from c, 90° apart.", "Up to 12 eV, the mean ε₂, smoothed by 0.1 eV, has peaks of 5.9 at 6.6 eV and 5.2 at 9.4 eV.", "The remaining notes are on the crystal's structure and ground state.", "The magnetic order is undecided, since the lowest states are too close to rank with confidence."]}, "run_times": {"this_property": ["HSE06 single point with band energies (26 atoms, 25 k-points, bands at 10 k-points, spin-polarised): 54 s on 16 vCPUs (Intel Xeon 6975P-C).", "r²SCAN+U single point with independent-particle optics (26 atoms, 128 k-points, 32-point k-mesh for the optics, 211 bands, k·p interpolation between the k-points, spin-polarised): 89 s on 16 vCPUs (AMD EPYC).", "r²SCAN+U single point with independent-particle optics (26 atoms, 128 k-points, 1 k-point for the optics, 71 empty bands, spin-polarised): 59 s on 16 vCPUs (AMD EPYC).", "Together these used 54 vCPU-minutes."]}}